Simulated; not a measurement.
{"formula": "C15H12O4", "space_group": "P2_1", "property": "electric field gradients and quadrupole couplings", "method": {"name": "r²SCAN+rVV10", "program": "dft", "known_error": "In our tests on 74 crystals, 83 quadrupole couplings of various elements lay typically 10% from the measured ones, and within 25% four times in five, though small ones can be far off."}, "notes": ["The gradients are for atoms at rest. Vzz is the tensor's principal value of largest size. A coupling is the size of eQVzz/h, for the isotope's tabulated quadrupole moment Q (Stone, IAEA, INDC(NDS)-0833, 2021). A site's number counts its element's sites in the structure's order.", "Our tests had no ²H. Where water or a CH₃, NH₃ or NH₄ group turns, a measured coupling is an average, and can be far smaller."], "caution": "Some of these results are doubtful; see the notes after them.", "values": {"sites": {"C1": {"Vzz_1e21_V_per_m2": 3.06, "asymmetry": 0.72}, "C2": {"Vzz_1e21_V_per_m2": 4.3, "asymmetry": 0.25}, "C3": {"Vzz_1e21_V_per_m2": 3.38, "asymmetry": 0.08}, "C4": {"Vzz_1e21_V_per_m2": 1.5, "asymmetry": 0.54}, "C5": {"Vzz_1e21_V_per_m2": 2.54, "asymmetry": 0.4}, "C6": {"Vzz_1e21_V_per_m2": 3.71, "asymmetry": 0.07}, "C7": {"Vzz_1e21_V_per_m2": 5.04, "asymmetry": 0.08}, "C8": {"Vzz_1e21_V_per_m2": -3.87, "asymmetry": 0.38}, "C9": {"Vzz_1e21_V_per_m2": 2.3, "asymmetry": 0.48}, "C10": {"Vzz_1e21_V_per_m2": 3.56, "asymmetry": 0.06}, "C11": {"Vzz_1e21_V_per_m2": 2.82, "asymmetry": 0.28}, "C12": {"Vzz_1e21_V_per_m2": 2.63, "asymmetry": 0.84}, "C13": {"Vzz_1e21_V_per_m2": 4.25, "asymmetry": 0.22}, "C14": {"Vzz_1e21_V_per_m2": 3.64, "asymmetry": 0.11}, "C15": {"Vzz_1e21_V_per_m2": 0.75, "asymmetry": 0.77}, "H1": {"Vzz_1e21_V_per_m2": 3.63, "asymmetry": 0.16, "isotope": "2H", "quadrupole_coupling_size_MHz": 0.251, "highest_NQR_line_MHz": 0.198}, "H2": {"Vzz_1e21_V_per_m2": 2.83, "asymmetry": 0.03, "isotope": "2H", "quadrupole_coupling_size_MHz": 0.195, "highest_NQR_line_MHz": 0.148}, "H3": {"Vzz_1e21_V_per_m2": 2.57, "asymmetry": 0.08, "isotope": "2H", "quadrupole_coupling_size_MHz": 0.178, "highest_NQR_line_MHz": 0.137}, "H4": {"Vzz_1e21_V_per_m2": 2.64, "asymmetry": 0.05, "isotope": "2H", "quadrupole_coupling_size_MHz": 0.183, "highest_NQR_line_MHz": 0.139}, "H5": {"Vzz_1e21_V_per_m2": 2.8, "asymmetry": 0.05, "isotope": "2H", "quadrupole_coupling_size_MHz": 0.193, "highest_NQR_line_MHz": 0.147}, "H6": {"Vzz_1e21_V_per_m2": 2.82, "asymmetry": 0.07, "isotope": "2H", "quadrupole_coupling_size_MHz": 0.195, "highest_NQR_line_MHz": 0.15}, "H7": {"Vzz_1e21_V_per_m2": 2.84, "asymmetry": 0.04, "isotope": "2H", "quadrupole_coupling_size_MHz": 0.196, "highest_NQR_line_MHz": 0.149}, "H8": {"Vzz_1e21_V_per_m2": 2.85, "asymmetry": 0.05, "isotope": "2H", "quadrupole_coupling_size_MHz": 0.197, "highest_NQR_line_MHz": 0.15}, "H9": {"Vzz_1e21_V_per_m2": 2.88, "asymmetry": 0.05, "isotope": "2H", "quadrupole_coupling_size_MHz": 0.199, "highest_NQR_line_MHz": 0.152}, "H10": {"Vzz_1e21_V_per_m2": 2.83, "asymmetry": 0.03, "isotope": "2H", "quadrupole_coupling_size_MHz": 0.196, "highest_NQR_line_MHz": 0.148}, "H11": {"Vzz_1e21_V_per_m2": 2.76, "asymmetry": 0.04, "isotope": "2H", "quadrupole_coupling_size_MHz": 0.191, "highest_NQR_line_MHz": 0.145}, "H12": {"Vzz_1e21_V_per_m2": 2.77, "asymmetry": 0.03, "isotope": "2H", "quadrupole_coupling_size_MHz": 0.191, "highest_NQR_line_MHz": 0.145}, "O1": {"Vzz_1e21_V_per_m2": -16.4, "asymmetry": 0.99, "isotope": "17O", "quadrupole_coupling_size_MHz": 10.2, "highest_NQR_line_MHz": 2.69}, "O2": {"Vzz_1e21_V_per_m2": -17.5, "asymmetry": 0.07, "Vzz_axis": "at 89° to its shortest bond (to C)", "isotope": "17O", "quadrupole_coupling_size_MHz": 10.8, "highest_NQR_line_MHz": 3.24}, "O3": {"Vzz_1e21_V_per_m2": 14.8, "asymmetry": 0.58, "Vzz_axis": "at 36° to its shortest bond (to C)", "isotope": "17O", "quadrupole_coupling_size_MHz": 9.14, "highest_NQR_line_MHz": 2.59}, "O4": {"Vzz_1e21_V_per_m2": -18.8, "asymmetry": 0.33, "Vzz_axis": "at 90° to its shortest bond (to C)", "isotope": "17O", "quadrupole_coupling_size_MHz": 11.6, "highest_NQR_line_MHz": 3.42}}}, "structure": {"cell": {"a": 10.115, "b": 4.97, "c": 11.465, "beta": 100.44}, "sites": [["C", "2a", 0.0931, 0, 0.3998], ["C", "2a", 0.1081, 0.7001, 0.2107], ["C", "2a", 0.1382, 0.4863, 0.0217], ["C", "2a", 0.1491, 0.9156, 0.2927], ["C", "2a", 0.1781, 0.6829, 0.1071], ["C", "2a", 0.2002, 0.4657, 0.9232], ["C", "2a", 0.2028, 0.2003, 0.4587], ["C", "2a", 0.25, 0.0866, 0.2798], ["C", "2a", 0.2828, 0.8605, 0.0936], ["C", "2a", 0.3037, 0.6406, 0.9103], ["C", "2a", 0.3061, 0.2009, 0.6684], ["C", "2a", 0.3006, 0.0903, 0.5616], ["C", "2a", 0.3275, 0.0735, 0.182], ["C", "2a", 0.3454, 0.8365, 0.9955], ["C", "2a", 0.3854, 0.8568, 0.5389], ["H", "2a", 0.0301, 0.7712, 0.6827], ["H", "2a", 0.0579, 0.3508, 0.034], ["H", "2a", 0.0824, 0.8351, 0.4603], ["H", "2a", 0.1569, 0.3861, 0.4826], ["H", "2a", 0.1677, 0.3123, 0.8572], ["H", "2a", 0.2421, 0.3699, 0.6802], ["H", "2a", 0.324, 0.6848, 0.5031], ["H", "2a", 0.3534, 0.6253, 0.8346], ["H", "2a", 0.3733, 0.1209, 0.7453], ["H", "2a", 0.4267, 0.9729, 0.9865], ["H", "2a", 0.4511, 0.7957, 0.6206], ["H", "2a", 0.4484, 0.9068, 0.4738], ["O", "2a", 0.0361, 0.6192, 0.63], ["O", "2a", 0.0194, 0.5366, 0.2228], ["O", "2a", 0.2803, 0.2706, 0.364], ["O", "2a", 0.4207, 0.2269, 0.1776]], "relaxed_in": "r²SCAN+rVV10", "starting_structure": "a measured one from the Crystallography Open Database"}, "ground_state": {"method": "r²SCAN+rVV10", "program": "dft", "energy_above_hull_meV_per_atom": 253, "magnetic_order": "none"}, "notes_on_the_results": {"notes": ["By Löwdin's projections, O1's p orbital along the axis of Vzz holds 1.90 electrons, and the two across it 1.49 each on average; O2's p orbital along the axis of Vzz holds 1.87 electrons, and the two across it 1.45 each on average; O4's p orbital along the axis of Vzz holds 1.85 electrons, and the two across it 1.42 each on average. These counts move charge from anions to cations, so they compare only between sites with like neighbours, and to about 0.03 electron. In our tests such counts followed large changes of a gradient, but not always those of about 10%.", "Where the asymmetry is near 1, Vzz's sign and axis say little.", "The remaining notes are on the crystal's structure and ground state.", "Its volume ends 7% smaller than in the measured structure from which it began. The calculation leaves out thermal and zero-point expansion.", "In our tests on crystals of molecules, so narrow a gap in r²SCAN+rVV10 was typically 25 to 40% narrower than HSE06's, which may itself be too narrow."]}, "run_times": {"this_property": ["r²SCAN+rVV10 single point with electric field gradients (62 atoms, 72 k-points): 57 s on 16 vCPUs (Intel Xeon).", "r²SCAN+rVV10 single point (62 atoms, 72 k-points): 76 s on 16 vCPUs (Intel Xeon).", "Together these used 35 vCPU-minutes."]}}